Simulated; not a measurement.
{"formula": "NaRuP2O7", "space_group": "C2", "property": "magnetic ground state among collinear orders", "method": {"name": "r²SCAN", "program": "dft", "known_error": "On insulators without a U in our tests, it told rightly whether a magnet has a net moment or is an antiferromagnet in 124 of 135, missed measured ordered moments by 0.4 μB on average, and gave an order to 9 of 22 that really have none. Its competing phases and elements may have used any of our builds. Put on one zero, their energies agreed within 0.13 meV per atom in nine of ten, but about one magnetic run in fifty ended in another state."}, "notes": ["The moments are spins alone, and a site's is that within a sphere whose radius is about 0.4 of its atom's shortest bond. That holds only a third to three quarters of a 4d or 5d ion's spin."], "caution": "Some of these results are doubtful; see the notes after them.", "structure": {"cell": {"a": 6.667, "b": 8.383, "c": 4.488, "beta": 101.25}, "sites": [["Na", "2a", 0, 0, 0], ["Ru", "2a", 0, 0.6191, 0], ["P", "4c", 0.2084, 0.2835, 0.4182], ["O", "2b", 0, 0.215, 0.5], ["O", "4c", 0.1388, 0.7966, 0.2816], ["O", "4c", 0.174, 0.4441, 0.2665], ["O", "4c", 0.2402, 0.6509, 0.7878]], "relaxed_in": "r²SCAN", "starting_structure": "a calculated one from the Open Quantum Materials Database"}, "values": {"magnetic_order": "ferromagnetic", "kind_of_order_is_decided_in_this_method": false, "net_moment_μB_per_formula_unit": 1.0, "magnetisation_T": 0.095, "site_moments_μB": {"Ru": 0.63}, "list_of_orders": [{"order": "parallel spins", "energy_meV_per_magnetic_atom": 0}, {"order": "spins opposed in none of the Ru–Ru pairs at 4.49 Å and half at 5.36 Å", "energy_meV_per_magnetic_atom": 0.0}, {"order": "spins opposed in none of the Ru–Ru pairs at 4.49 Å and all at 5.36 Å", "energy_meV_per_magnetic_atom": 0.1}, {"order": "spins opposed in all of the Ru–Ru pairs at 4.49 Å and none at 5.36 Å", "energy_meV_per_magnetic_atom": 0.7}]}, "ground_state": {"method": "r²SCAN", "program": "dft", "energy_above_hull_meV_per_atom": 35}, "notes_on_the_results": {"notes": ["By their coarse meshes of k-points, the list's energies can be several meV off.", "The lowest orders that were compared lie within 1 meV per magnetic atom of each other, so in this method the crystal would order only below about 10 K, if at all, unless other pairs of spins couple more strongly.", "The magnetic order is undecided, since the lowest states are too close to rank with confidence. One of them has opposed spins and no net moment, and the values are for another.", "This is the lowest state found from seven collinear starts. The list's distances and energies, per Ru, are from rougher runs with fewer k-points, on the structure relaxed from parallel spins. With the full k-points, and relaxed only where that promised a gain, the best other state lies within 0.1 meV per Ru of it. The gap depends on the order: in r²SCAN and on the same k-points, another state, with opposed spins and no net moment, has a gap that is 0.14 eV wider. In the rougher runs, an opposed order at +0.7 meV per Ru has a gap in r²SCAN that is 0.27 eV wider than parallel spins'. The list leaves out further states, from +0.8 up.", "Without a U, the gap in r²SCAN of a compound with moments on an open d shell can be several times too narrow.", "The ground state leaves out spin–orbit coupling, which is strong on Ru, and can change or remove the moments, and with them the order and any gap."]}}